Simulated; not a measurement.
{"formula": "Zr2Cr3Ru", "space_group": "Cmcm", "property": "magnetocrystalline anisotropy and orbital moments", "method": {"name": "r²SCAN with spin–orbit coupling, in the projected form, by second variation, summed by tetrahedra, without the spins' canting", "program": "dft", "known_error": "On 20 ferromagnetic metals in our tests, given their measured structures and orders, it had the measured easy direction for 16 and the anisotropy constant within a factor of two for 10, but another order can reverse its sign. r²SCAN has no unique form for spins that can tilt. On 60 random magnets with small cells, in the DFT code but with smearing, older PAW data and coarser k-meshes, the spin–orbit part in its multicollinear form, which we trust less, differed from the projected form's by a median of 21%, and had the other sign for 6."}, "notes": ["The anisotropy field is 2K/M, the magnetic hardness is √(K/μ₀M²), and the bound on the energy product is for a coercivity as large as that field.", "The remaining notes are on the crystal's structure and ground state.", "r²SCAN puts the magnetic metals Cr, Fe and Co too low in energy beside many of their compounds, so one that has been made can seem unstable, most of all where that element is among its competing phases.", "r²SCAN can give a metal moments that are too large, or that the real one lacks, and can choose the wrong order."], "caution": "The crystal's structure or ground state is in some doubt; see the notes after the results.", "values": {"anisotropy_constant_MJ_per_m3": 0.44, "anisotropy_energy_meV_per_magnetic_atom": 0.09, "easy_axis": "c", "hard_axis": "b", "direction_is_clear_of_the_k_point_error": true, "anisotropy_field_T": 4.0, "magnetic_hardness_parameter": 2.7, "bound_on_the_energy_product_kJ_per_m3": 15, "spin_magnetisation_T": 0.28, "orbital_moments_μB": {"spins along c": {"Zr": -0.008, "Cr2": -0.022, "Cr1": -0.019, "Ru": 0.005}, "spins along a": {"Zr": -0.009, "Cr2": -0.025, "Cr1": -0.014, "Ru": 0.003}}}, "structure": {"cell": {"a": 5.356, "b": 8.4, "c": 8.698}, "sites": [["Zr", "8f", 0, 0.3314, 0.0639], ["Cr", "4c", 0, 0.8274, 0.25], ["Cr", "8g", 0.2473, 0.5847, 0.25], ["Ru", "4a", 0, 0, 0]], "relaxed_in": "r²SCAN", "starting_structure": "a guess, made by putting other elements into another crystal's structure, and relaxing or resizing it with learned potentials"}, "ground_state": {"method": "r²SCAN", "program": "dft", "energy_above_hull_meV_per_atom": 145, "magnetic_order": "ferrimagnetic"}, "notes_on_the_results": {"notes": ["In the calculated order, spins are opposed in all of the Cr1–Cr2 pairs at 2.43 Å and in all at 2.55 Å. An element's sites are numbered as they come in the structure. The real crystal's pattern can be another.", "Spin–orbit coupling is added to the collinear state by second variation. In r²SCAN the spin moments within atomic spheres are Zr −0.18, Cr2 2.47, Cr1 −2.38, Ru 0.04 μB.", "The easiest direction is c. Spins along a cost 0.090 meV per magnetic atom more, and along b, the hardest, 0.246. The barrier between the first two is K = 0.44 MJ/m³, to within about 0.02 from the k-points and how they are summed.", "In meV per magnetic atom, the energy along a less that along c is made of +0.094 from spin–orbit coupling in second variation with smearing, +0.008 from removing the smearing and −0.013 from the dipolar fields between the atoms (without a sample's shape). Half the change in each element's spin–orbit energy is Zr −0.039, Cr +0.031, Ru +0.103. That splits what two elements cause together equally between them, and would add up to the first part if second order were exact.", "Orbital moments are means over a site's atoms, projected on orthogonalised (Löwdin) atomic orbitals, in second variation, and positive where parallel to the atom's spin.", "The dipolar part is summed over the spin density of the run without spin–orbit coupling. It leaves out each atom's field on itself, taking an atom to be all the points that lie nearest to it. With touching spheres as the atoms, it would be −0.011 meV per magnetic atom, in place of −0.013.", "In its projected form, r²SCAN sees the spin density only along the direction that is being tested, so a tilt of the spins away from that direction has no exchange field. Symmetry lets the spins cant when they lie along some of these directions. The projected form leaves out the energy of that canting, which can exceed the whole anisotropy, and reverse its sign.", "The finest k-mesh has 1,440 points. The directions' energies are summed on it by tetrahedra, which have no smearing but converge more slowly with the k-mesh. The density, the spin and orbital moments and the elements' shares have a Gaussian smearing of 0.1 eV. The PAW data and the cutoff, of 528 eV, are the defaults of the DFT code.", "The anisotropy is for 0 K, and includes the dipolar energy. We haven't tested the orbital moments against measurements. The anisotropy belongs to the distorted crystal, and can be quite different in space group P6_3/mmc, with which the relaxation began.", "The remaining notes are on the crystal's structure and ground state.", "The crystal's relaxation began in space group P6_3/mmc with 12 atoms in the primitive cell, and didn't keep that symmetry.", "A non-collinear magnetic order, of which none was calculated, is likely to be lower."]}, "run_times": {"this_property": ["r²SCAN single point (12 atoms, 180 k-points, spin-polarised): 34 s on 4 vCPUs (Intel Xeon).", "NumPy and SciPy, dipolar sum over the spin density: 8 s on 4 vCPUs (Intel Xeon).", "r²SCAN single point with force-theorem magnetic anisotropy, continued from the converged state (12 atoms, 180 k-points, 1,440-point k-mesh for the non-self-consistent bands, spin-polarised): 5.3 min on 4 vCPUs (Intel Xeon).", "Together these used 24 vCPU-minutes."]}}